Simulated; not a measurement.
{"material": "amorphous Hf₀.₆Ho₀.₄O₁.₈ on GaN", "family": "amorphous insulators on GaN and silicon carbide", "design": {"channel": "GaN", "host": "Hf", "guest": "Ho", "share": 0.4, "nitrogen": 0}, "what": "one cell of amorphous Hf₀.₆Ho₀.₄O₁.₈", "formula": "Hf21Ho14O63", "method": "Quenched from the melt with the learned potential PET-MAD, which also gave the vibrations, and relaxed with its cell in r²SCAN (our DFT code). The gap with vibrations is from one snapshot, so its difference from the gap at rest is noisy. A gap is at Γ. It passes over one filled level for every 20 anions, and up to as many empty ones that are spread over fewer than ten atoms. The optical permittivity is from r²SCAN in VASP.", "check_against_measurements": {"summary": "Barriers for holes were compared with 18 photoemission values from three groups, mostly of simple oxides on GaN. A change of insulator within one group's values was 0.63 eV off, against 1.03 eV for predicting no change, but among the metal oxides alone it was hardly better than predicting no change. Barriers for electrons failed the same check (1.6 eV off, no better than no change), and oxynitrides, the interface's own dipole and the other properties are unchecked.", "properties": {"barrier for holes": {"bar": "missed, with an error in a change of 0.63 eV, where 0.5 was allowed and predicting no change gives 1.03", "least_change_taken_as_resolved": "0.65 eV"}}, "failed": {"barrier for electrons": "an error in a change of 1.63 eV, against a bar of 0.50 and 1.60 for predicting no change"}}, "known_limit": "Against 12 measured cases on GaN and SiC, ten of this method's conduction edges were within about 0.8 eV, as often high as low. MgO's was about 3 eV too low, and that of an oxide of Al and Ti 1.5 eV too high. So a change in the barrier for electrons between insulators was no better than predicting none. Where our DFT code holds a lanthanide's 4f shell in the core, it uses pslibrary's PAW files with an added f projector. That projector was set by agreement with VASP, so a repeat in VASP isn't wholly independent.", "caveats": ["The learned potential treated Ho as Y. DFT has Ho with its 4f shell in the core, so the edges leave out any 4f levels.", "By our own rule, a cell is partly crystallised if its cations' strongest Bragg peak is over half a perfect crystal's. Glassy ones have 0.15 to 0.4 of it, and some lie between.", "The hybrid's gaps of these glasses can miss those of real films by about 2 eV either way. Silica's is 9.9 eV against a measured 8.9 (Afanas'ev and Stesmans, 2000), and MgO's barriers on GaN are 2.3 eV for holes and 0.1 for electrons, against a measured 1.2 and 2.8 (Supardan and colleagues, 2019)."], "quench_ps": 13.8, "partly_crystallised": false, "density_g_cm3": 8.833, "optical_permittivity_zz": 3.978, "gap_ev": {"r2scan": 4.649, "hse06": 5.682, "dielectric_dependent_pbe0": 6.443, "dielectric_dependent_pbe0_with_vibrations": 6.311}, "cations": {"Hf": {"anions_around": 6.143, "median_bond_angstrom": 2.095}, "Ho": {"anions_around": 6.643, "median_bond_angstrom": 2.305}}, "largest_force_left_ev_angstrom": 0.054, "structure_from_learned_potential": {"lattice_angstrom": [[11.036, 0.0, 0.0], [0.0, 11.036, 0.0], [0.0, 0.0, 11.036]], "sites_fractional": [["Hf", 0.479, 0.4251, 0.2567], ["O", 0.7099, 0.1713, 0.4131], ["O", 0.364, 0.427, 0.3911], ["O", 0.7526, 0.3075, 0.7618], ["Hf", 0.3453, 0.9509, 0.4581], ["Ho", 0.6815, 0.2044, 0.9127], ["Ho", 0.151, 0.3468, 0.2633], ["Hf", 0.6415, 0.6426, 0.491], ["O", 0.1702, 0.5831, 0.401], ["O", 0.7763, 0.8233, 0.2167], ["O", 0.5474, 0.2864, 0.588], ["Hf", 0.3114, 0.5679, 0.5194], ["O", 0.2512, 0.4583, 0.894], ["O", 0.2901, 0.0617, 0.5898], ["O", 0.8116, 0.8169, 0.9961], ["Ho", 0.7452, 0.2737, 0.2514], ["Hf", 0.2077, 0.7525, 0.3197], ["O", 0.9979, 0.1225, 0.5037], ["Hf", 0.4772, 0.7938, 0.1835], ["Ho", 0.3511, 0.7261, 0.7824], ["O", 0.5643, 0.9727, 0.2186], ["O", 0.3542, 0.6535, 0.2283], ["O", 0.3508, 0.8824, 0.2778], ["O", 0.5085, 0.6013, 0.8499], ["Ho", 0.5273, 0.4481, 0.7024], ["Hf", 0.0207, 0.2986, 0.5206], ["O", 0.5232, 0.9639, 0.5131], ["O", 0.0981, 0.4638, 0.1092], ["Ho", 0.9592, 0.1281, 0.075], ["Hf", 0.8465, 0.4546, 0.7099], ["Hf", 0.1931, 0.8872, 0.9971], ["O", 0.8372, 0.3359, 0.5604], ["O", 0.565, 0.8808, 0.0086], ["O", 0.0642, 0.0317, 0.9296], ["Hf", 0.7105, 0.2105, 0.5885], ["Hf", 0.8846, 0.8679, 0.5865], ["O", 0.3203, 0.0012, 0.0675], ["Hf", 0.9206, 0.9134, 0.8721], ["O", 0.7837, 0.0872, 0.1942], ["O", 0.0171, 0.7267, 0.314], ["Hf", 0.9807, 0.5884, 0.4358], ["O", 0.8086, 0.0448, 0.9522], ["O", 0.999, 0.9411, 0.7087], ["O", 0.6785, 0.4517, 0.1469], ["O", 0.8724, 0.6124, 0.1392], ["Ho", 0.3572, 0.2983, 0.9652], ["Ho", 0.6579, 0.7421, 0.8853], ["O", 0.5448, 0.26, 0.2443], ["O", 0.7062, 0.547, 0.6373], ["O", 0.1543, 0.759, 0.1382], ["O", 0.3282, 0.4149, 0.6396], ["O", 0.8373, 0.2864, 0.0489], ["Ho", 0.916, 0.466, 0.0173], ["O", 0.5944, 0.0853, 0.7699], ["Ho", 0.3568, 0.245, 0.5198], ["Hf", 0.4228, 0.1098, 0.189], ["O", 0.7772, 0.85, 0.7573], ["O", 0.4264, 0.4656, 0.0837], ["O", 0.8864, 0.9277, 0.4137], ["O", 0.7023, 0.8088, 0.5383], ["O", 0.2605, 0.9088, 0.8249], ["O", 0.3116, 0.1601, 0.8408], ["O", 0.5933, 0.6647, 0.0859], ["O", 0.5169, 0.147, 0.0217], ["O", 0.0006, 0.9543, 0.1687], ["Hf", 0.7146, 0.947, 0.0945], ["O", 0.9792, 0.4102, 0.368], ["Hf", 0.5883, 0.5001, 0.9888], ["Hf", 0.7139, 0.6271, 0.2283], ["O", 0.0361, 0.1847, 0.2466], ["Hf", 0.1547, 0.4489, 0.7421], ["O", 0.1602, 0.9259, 0.396], ["Hf", 0.0221, 0.0286, 0.3515], ["O", 0.0314, 0.7934, 0.9556], ["O", 0.5394, 0.3557, 0.8875], ["O", 0.182, 0.2889, 0.4465], ["Ho", 0.2528, 0.5826, 0.0636], ["O", 0.7633, 0.0343, 0.5991], ["O", 0.309, 0.2559, 0.1573], ["Ho", 0.6918, 0.9674, 0.3794], ["O", 0.5842, 0.7446, 0.323], ["O", 0.8009, 0.6121, 0.3926], ["O", 0.3207, 0.7466, 0.9754], ["O", 0.5122, 0.8417, 0.7713], ["O", 0.749, 0.5345, 0.8955], ["O", 0.0112, 0.4787, 0.6019], ["O", 0.1086, 0.2756, 0.6904], ["Hf", 0.6208, 0.938, 0.6633], ["O", 0.4819, 0.6076, 0.5789], ["O", 0.9506, 0.7077, 0.5705], ["Hf", 0.9586, 0.7762, 0.1421], ["O", 0.3758, 0.1098, 0.3656], ["O", 0.988, 0.4646, 0.8335], ["Ho", 0.16, 0.0786, 0.7389], ["O", 0.6004, 0.5165, 0.3529], ["O", 0.3141, 0.7597, 0.4841], ["Ho", 0.4368, 0.01, 0.8902], ["O", 0.2212, 0.6131, 0.6774]]}, "structure_after_r2scan": {"lattice_angstrom": [[10.921, 0.152, -0.297], [0.152, 10.875, -0.225], [-0.297, -0.225, 11.198]], "sites_fractional": [["Hf", 0.4455, 0.4375, 0.2592], ["O", 0.7147, 0.154, 0.4044], ["O", 0.3636, 0.4137, 0.4076], ["O", 0.7332, 0.3134, 0.7487], ["Hf", 0.3429, 0.9435, 0.4482], ["Ho", 0.688, 0.2091, 0.9127], ["Ho", 0.1442, 0.3633, 0.2739], ["Hf", 0.6342, 0.6402, 0.4809], ["O", 0.1608, 0.5629, 0.4101], ["O", 0.7692, 0.8253, 0.2174], ["O", 0.5458, 0.2822, 0.5757], ["Hf", 0.3091, 0.5585, 0.5302], ["O", 0.2484, 0.4636, 0.8955], ["O", 0.2868, 0.0554, 0.5847], ["O", 0.8227, 0.8168, 0.9993], ["Ho", 0.7394, 0.2959, 0.2767], ["Hf", 0.2066, 0.7297, 0.3226], ["O", 0.0059, 0.1143, 0.5111], ["Hf", 0.4776, 0.8241, 0.1533], ["Ho", 0.3548, 0.7215, 0.8001], ["O", 0.5719, 0.9838, 0.2157], ["O", 0.3151, 0.5882, 0.2444], ["O", 0.3587, 0.843, 0.2796], ["O", 0.5115, 0.6018, 0.8463], ["Ho", 0.542, 0.4429, 0.7029], ["Hf", 0.0194, 0.2951, 0.5187], ["O", 0.5205, 0.9572, 0.5157], ["O", 0.0925, 0.4653, 0.1099], ["Ho", 0.9588, 0.1438, 0.0749], ["Hf", 0.8438, 0.4519, 0.7081], ["Hf", 0.2021, 0.8901, 0.0053], ["O", 0.8347, 0.3293, 0.5563], ["O", 0.5841, 0.8949, 0.0027], ["O", 0.0725, 0.0254, 0.9547], ["Hf", 0.7099, 0.2048, 0.5769], ["Hf", 0.8867, 0.8731, 0.5918], ["O", 0.3497, 0.9855, 0.0842], ["Hf", 0.928, 0.9092, 0.8781], ["O", 0.768, 0.1434, 0.1546], ["O", 0.0164, 0.7188, 0.3127], ["Hf", 0.9762, 0.5884, 0.44], ["O", 0.8146, 0.0419, 0.9493], ["O", 0.001, 0.948, 0.7209], ["O", 0.7052, 0.4509, 0.1287], ["O", 0.8713, 0.6191, 0.137], ["Ho", 0.362, 0.3033, 0.9642], ["Ho", 0.6679, 0.7411, 0.8845], ["O", 0.5447, 0.2755, 0.2521], ["O", 0.7106, 0.551, 0.6306], ["O", 0.1557, 0.7691, 0.1452], ["O", 0.3315, 0.4096, 0.6479], ["O", 0.866, 0.2885, 0.9835], ["Ho", 0.913, 0.473, 0.0064], ["O", 0.5885, 0.0799, 0.7803], ["Ho", 0.3551, 0.239, 0.5201], ["Hf", 0.4369, 0.1334, 0.1943], ["O", 0.7812, 0.845, 0.7606], ["O", 0.4309, 0.4729, 0.0757], ["O", 0.8816, 0.9259, 0.4211], ["O", 0.7048, 0.8034, 0.5414], ["O", 0.265, 0.9035, 0.8398], ["O", 0.3026, 0.1552, 0.8491], ["O", 0.5888, 0.6742, 0.0834], ["O", 0.5109, 0.1603, 0.0223], ["O", 0.9484, 0.9627, 0.1733], ["Hf", 0.733, 0.9625, 0.1007], ["O", 0.9618, 0.4029, 0.3655], ["Hf", 0.5873, 0.5031, 0.9903], ["Hf", 0.7148, 0.6343, 0.2242], ["O", 0.04, 0.1825, 0.254], ["Hf", 0.1524, 0.4541, 0.7412], ["O", 0.16, 0.925, 0.3754], ["Hf", 0.013, 0.0268, 0.3516], ["O", 0.0454, 0.7829, 0.9552], ["O", 0.5369, 0.3562, 0.8841], ["O", 0.1778, 0.2904, 0.4487], ["Ho", 0.2417, 0.5806, 0.0613], ["O", 0.7588, 0.0318, 0.6104], ["O", 0.3134, 0.2798, 0.1632], ["Ho", 0.6807, 0.9386, 0.3856], ["O", 0.5865, 0.7509, 0.3214], ["O", 0.7962, 0.6106, 0.3915], ["O", 0.3444, 0.7473, 0.0037], ["O", 0.5111, 0.8377, 0.7707], ["O", 0.7458, 0.5405, 0.8889], ["O", 0.0067, 0.4781, 0.5996], ["O", 0.1082, 0.2756, 0.6902], ["Hf", 0.6181, 0.9336, 0.6703], ["O", 0.4849, 0.5964, 0.5715], ["O", 0.9663, 0.7154, 0.5704], ["Hf", 0.9608, 0.7757, 0.1416], ["O", 0.3756, 0.101, 0.3584], ["O", 0.9894, 0.4823, 0.8285], ["Ho", 0.1621, 0.0778, 0.7289], ["O", 0.5961, 0.514, 0.3338], ["O", 0.3058, 0.7527, 0.4851], ["Ho", 0.4423, 0.0129, 0.8935], ["O", 0.2245, 0.6157, 0.6844]]}, "run_times": ["r²SCAN and HSE06 on the channel's crystal in our DFT code (4 atoms): 11 s on 16 vCPUs (Intel Xeon).", "melt, quench and vibrations of the glass with PET-MAD, 6 runs (98 atoms): 1,258 to 1,694 s each on 4 vCPUs (AMD EPYC).", "r²SCAN relaxation of the glass in our DFT code, 6 runs (98 atoms): 196 to 528 s each on 16 vCPUs (AMD EPYC, Intel Xeon).", "levels of the glass in our DFT code, once with HSE06 and twice with dielectric-dependent PBE0, 6 runs (98 atoms): 441 to 829 s each on 16 vCPUs (AMD EPYC, Intel Xeon).", "melt and quench of the insulator on the channel with PET-MAD, 10 runs (275 atoms): 1,005 to 2,086 s each on 16 vCPUs (AMD EPYC, Intel Xeon).", "r²SCAN relaxation of the stack in our DFT code, 10 runs (365 atoms): 457 to 1,437 s each on 16 vCPUs (Intel Xeon)."]}